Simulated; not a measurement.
{"material": "amorphous Ta₀.₇Hf₀.₃O₂.₃₅ on monolayer MoS₂", "family": "amorphous insulators on monolayer channels", "design": {"channel": "MoS2", "host": "Ta", "guest": "Hf", "share": 0.3, "nitrogen": 0}, "what": "one periodic stack of amorphous Ta₀.₇Hf₀.₃O₂.₃₅ and monolayer MoS₂, with two interfaces", "formula": "Hf10Mo12Ta24H8O84S24", "method": "A stack is periodic, with one perfect trigonal prismatic sheet of 12 formula units between the two faces of a film of the insulator. The film was melted and quenched alone by the learned potential PET-MAD, with every mass set to 25 u, and four hydrogens on each face, which extra anions balance (two H₂O in an oxide). Restraints kept it within 21 Å, the anions apart, and each hydrogen on an anion near its face. That potential, with D3's dispersion, laid the sheet on the film and set the stack's height. Then r²SCAN+rVV10 relaxed its atoms for up to about eight steps at Γ, and r²SCAN at one other k-point lined up the sheet and the film's middle by the potentials at their atoms. The insulator's edges are medians over 6 cells of the glass alone, which PET-MAD quenched and r²SCAN relaxed. They are from PBE0 with 1/ε∞ of exact exchange, in one snapshot of PET-MAD's zero-point and 300 K vibrations. The sheet is cut from the 2H crystal, as r²SCAN+rVV10 relaxes that. Its edges are the free sheet's in HSE06, each moved as spin–orbit coupling moves r²SCAN's. The code is our DFT code, but for the crystal, the spin–orbit shifts and the glass's ε∞, which are VASP's.", "check_against_measurements": {"summary": "This method failed its check, against 20 barriers for holes by photoemission on MoS₂ and WS₂ of one or more layers. A change of insulator was 1.31 eV off (root mean square), where 0.5 was allowed and predicting no change gives 1.28. The values were 1.0 eV off, and the worst, one each of TiO₂ and ZnO, 2.5 eV. Three changes of channel on silica were 0.95 eV off, against 0.57. Six conduction edges by internal photoemission were from 0.4 eV too low to 1.4 eV too high. These figures are from before hydrogen was tethered to the anions in the melt. The channel's gap, which the barrier for electrons subtracts, is unchecked, as are the density, the permittivity and the bonds.", "properties": {}}, "caveats": ["The barriers rest on the dipoles of the film's faces, which the potential and the assumed amount of hydrogen set, and the standard errors leave that out. The potential feels no long-range field, and nothing keeps a film unpolarised. So a stack's barriers are for the film's middle, between faces whose own can differ by 2 eV. An insulator that is grown on a sheet may meet it quite differently, and its screening of the sheet's gap isn't included.", "A stack has a gap if r²SCAN gives it over 0.3 eV at its one k-point. The others are averaged in, and the mean is unsound if they are the majority.", "By our own rule, a cell is partly crystallised if its cations' strongest Bragg peak is over half a perfect crystal's. Glassy ones have 0.15 to 0.4 of it, and some lie between.", "The hybrid's gaps of these glasses can miss those of real films by about 2 eV either way. Silica's is 9.9 eV against a measured 8.9 (Afanas'ev and Stesmans, 2000).", "The quick quench leaves defects in some films, such as molecules of water, or silicon with under four anions."], "this_stack": {"electron_barrier_ev": 1.96, "hole_barrier_ev": 1.699, "r2scan_gap_at_one_k_point_ev": 2.111}, "mean_of_all_stacks": {"electron_barrier_ev": 1.596, "hole_barrier_ev": 2.063, "percent_with_a_gap": 100.0}, "partly_crystallised": false, "strongest_bragg_peak_of_the_cations": 0.236, "closest_pair_across_without_hydrogen": {"atoms": "S–O", "angstrom": 3.06}, "hydrogens_on_no_anion": 0, "quench_ps": 14.1, "structure_from_learned_potential": {"lattice_angstrom": [[11.0, 0.0, 0.0], [-5.5, 9.526, 0.0], [0.0, 0.0, 25.612]], "sites_fractional": [["Mo", 0.1595, 0.6591, 0.0653], ["S", 0.8242, 0.3245, 0.0046], ["S", 0.8268, 0.3248, 0.1258], ["Mo", 0.3252, 0.9915, 0.066], ["S", 0.9908, 0.6586, 0.0058], ["S", 0.9925, 0.658, 0.1265], ["Mo", 0.1587, 0.1586, 0.0654], ["S", 0.826, 0.8255, 0.0056], ["S", 0.8257, 0.8259, 0.1269], ["Mo", 0.3265, 0.4914, 0.0645], ["S", 0.992, 0.1572, 0.0044], ["S", 0.9931, 0.1601, 0.1261], ["Mo", 0.4927, 0.8257, 0.0663], ["S", 0.1593, 0.4924, 0.004], ["S", 0.1581, 0.4896, 0.1237], ["Mo", 0.4912, 0.3245, 0.0657], ["S", 0.1586, 0.9913, 0.0053], ["S", 0.159, 0.9933, 0.1268], ["Mo", 0.659, 0.6587, 0.0661], ["S", 0.3254, 0.324, 0.0045], ["S", 0.3248, 0.3257, 0.126], ["Mo", 0.8257, 0.9924, 0.066], ["S", 0.4941, 0.661, 0.0054], ["S", 0.4913, 0.6577, 0.1264], ["Mo", 0.6585, 0.1576, 0.0658], ["S", 0.3277, 0.8264, 0.0056], ["S", 0.3251, 0.8248, 0.1267], ["Mo", 0.825, 0.4909, 0.0658], ["S", 0.4915, 0.1578, 0.0051], ["S", 0.4917, 0.1583, 0.1264], ["Mo", 0.9925, 0.8257, 0.0664], ["S", 0.6584, 0.4918, 0.0052], ["S", 0.6588, 0.4913, 0.1264], ["Mo", 0.9913, 0.3234, 0.0643], ["S", 0.6588, 0.9914, 0.0053], ["S", 0.6587, 0.992, 0.1268], ["O", 0.0975, 0.8874, 0.8422], ["O", 0.153, 0.7322, 0.9009], ["O", 0.1597, 0.4815, 0.5411], ["Ta", 0.0103, 0.2807, 0.5199], ["O", 0.7666, 0.5702, 0.4686], ["Ta", 0.4299, 0.4857, 0.8208], ["O", 0.8711, 0.1098, 0.7191], ["O", 0.8904, 0.2665, 0.3326], ["O", 0.2371, 0.3748, 0.8125], ["O", 0.5346, 0.5283, 0.4396], ["Ta", 0.9156, 0.4418, 0.3278], ["O", 0.6336, 0.3343, 0.4278], ["O", 0.2068, 0.763, 0.4412], ["O", 0.3381, 0.7193, 0.8403], ["O", 0.198, 0.568, 0.2339], ["O", 0.2899, 0.9785, 0.5147], ["Ta", 0.3315, 0.6115, 0.5816], ["Ta", 0.4609, 0.3707, 0.6016], ["Ta", 0.6373, 0.6274, 0.5059], ["O", 0.7346, 0.997, 0.6145], ["O", 0.3617, 0.5905, 0.3422], ["O", 0.3279, 0.1963, 0.5805], ["O", 0.0567, 0.1291, 0.2815], ["Hf", 0.917, 0.8196, 0.6005], ["O", 0.5965, 0.8172, 0.7043], ["O", 0.3033, 0.7326, 0.5245], ["Hf", 0.1873, 0.0901, 0.5199], ["Ta", 0.3619, 0.9987, 0.7333], ["Ta", 0.4343, 0.2238, 0.405], ["O", 0.557, 0.9786, 0.5137], ["O", 0.7515, 0.2843, 0.5232], ["Ta", 0.8253, 0.4328, 0.4716], ["O", 0.8044, 0.7654, 0.5354], ["O", 0.0845, 0.4039, 0.7371], ["Ta", 0.204, 0.0933, 0.2919], ["O", 0.1558, 0.927, 0.2681], ["Hf", 0.1896, 0.775, 0.815], ["O", 0.6573, 0.3035, 0.2326], ["O", 0.2856, 0.7498, 0.7439], ["O", 0.9121, 0.9162, 0.6695], ["O", 0.8627, 0.8376, 0.7635], ["O", 0.8892, 0.4924, 0.4], ["O", 0.6864, 0.5894, 0.7315], ["O", 0.5236, 0.6679, 0.7934], ["O", 0.4842, 0.642, 0.5288], ["Hf", 0.1534, 0.7216, 0.6714], ["Ta", 0.7336, 0.7581, 0.7019], ["Hf", 0.6994, 0.5379, 0.39], ["Ta", 0.5558, 0.3412, 0.2829], ["O", 0.1531, 0.2512, 0.5077], ["O", 0.5872, 0.4602, 0.5472], ["O", 0.7263, 0.6882, 0.6351], ["O", 0.6839, 0.7899, 0.4503], ["O", 0.1543, 0.1354, 0.756], ["O", 0.4152, 0.181, 0.7305], ["Ta", 0.7093, 0.1052, 0.5533], ["O", 0.0317, 0.9668, 0.4689], ["O", 0.2645, 0.1123, 0.3625], ["O", 0.3951, 0.4291, 0.7314], ["Hf", 0.5837, 0.3818, 0.7359], ["O", 0.4423, 0.5237, 0.8938], ["O", 0.884, 0.2792, 0.8111], ["Ta", 0.375, 0.9022, 0.4777], ["Ta", 0.8386, 0.1028, 0.7911], ["Ta", 0.5513, 0.95, 0.6518], ["O", 0.6212, 0.6707, 0.352], ["O", 0.7481, 0.3579, 0.7468], ["O", 0.4704, 0.7257, 0.2556], ["Ta", 0.614, 0.698, 0.2803], ["Hf", 0.858, 0.0713, 0.2988], ["Ta", 0.8755, 0.8863, 0.4244], ["O", 0.6514, 0.987, 0.3298], ["O", 0.5885, 0.5236, 0.2558], ["O", 0.3762, 0.4816, 0.613], ["O", 0.2095, 0.6035, 0.6347], ["O", 0.4476, 0.0548, 0.4221], ["Hf", 0.4718, 0.6602, 0.4102], ["O", 0.7776, 0.8599, 0.269], ["O", 0.4735, 0.8487, 0.4123], ["O", 0.9598, 0.0577, 0.8276], ["O", 0.0553, 0.767, 0.6175], ["O", 0.1428, 0.2539, 0.6656], ["O", 0.846, 0.1031, 0.5044], ["O", 0.9183, 0.4644, 0.252], ["O", 0.0173, 0.584, 0.8115], ["O", 0.9794, 0.5774, 0.5076], ["Hf", 0.4866, 0.8224, 0.7775], ["O", 0.7449, 0.4596, 0.3213], ["O", 0.4979, 0.3817, 0.3538], ["O", 0.3414, 0.2153, 0.464], ["O", 0.3529, 0.8575, 0.3132], ["O", 0.5294, 0.3936, 0.8123], ["O", 0.5612, 0.3643, 0.6566], ["Ta", 0.1538, 0.5934, 0.4776], ["O", 0.5463, 0.0061, 0.7243], ["O", 0.9313, 0.2429, 0.5895], ["O", 0.8031, 0.1263, 0.2341], ["O", 0.5263, 0.1656, 0.3305], ["O", 0.6603, 0.9702, 0.8131], ["Ta", 0.0384, 0.9611, 0.7891], ["O", 0.0284, 0.0295, 0.5815], ["O", 0.3856, 0.9619, 0.8042], ["Ta", 0.2025, 0.3212, 0.7348], ["O", 0.1534, 0.8857, 0.7443], ["O", 0.8716, 0.7405, 0.3877], ["O", 0.9904, 0.384, 0.4623], ["O", 0.4637, 0.7913, 0.6103], ["O", 0.5884, 0.1069, 0.6106], ["O", 0.2791, 0.5562, 0.4405], ["O", 0.3473, 0.9197, 0.662], ["O", 0.8927, 0.0118, 0.3748], ["O", 0.3722, 0.2303, 0.256], ["Ta", 0.4999, 0.9878, 0.355], ["Ta", 0.2901, 0.6661, 0.2967], ["O", 0.1094, 0.5795, 0.3287], ["Ta", 0.9432, 0.4459, 0.7604], ["O", 0.9843, 0.5775, 0.7066], ["Hf", 0.9546, 0.1102, 0.6426], ["H", 0.762, 0.3638, 0.2317], ["H", 0.2519, 0.5717, 0.2037], ["H", 0.0049, 0.4883, 0.2336], ["H", 0.7359, 0.1566, 0.2289], ["H", 0.0889, 0.7616, 0.9136], ["H", 0.5237, 0.5563, 0.9155], ["H", 0.3685, 0.7185, 0.8754], ["H", 0.1168, 0.6364, 0.9124]]}, "structure_after_r2scan": {"lattice_angstrom": [[11.0, 0.0, 0.0], [-5.5, 9.526, 0.0], [0.0, 0.0, 25.612]], "sites_fractional": [["Mo", 0.1987, 0.6188, 0.0674], ["S", 0.8638, 0.2841, 0.0067], ["S", 0.865, 0.286, 0.1286], ["Mo", 0.3648, 0.9523, 0.0679], ["S", 0.0309, 0.6182, 0.0072], ["S", 0.0315, 0.6183, 0.1283], ["Mo", 0.1979, 0.1195, 0.068], ["S", 0.8655, 0.7864, 0.0069], ["S", 0.8652, 0.7855, 0.1292], ["Mo", 0.3656, 0.4519, 0.0675], ["S", 0.0309, 0.1185, 0.0069], ["S", 0.0311, 0.1191, 0.1293], ["Mo", 0.5321, 0.786, 0.0678], ["S", 0.1983, 0.4514, 0.0065], ["S", 0.1989, 0.4514, 0.1278], ["Mo", 0.5314, 0.2853, 0.068], ["S", 0.1984, 0.9534, 0.0073], ["S", 0.1984, 0.9529, 0.1291], ["Mo", 0.6994, 0.6193, 0.0678], ["S", 0.3651, 0.2852, 0.0067], ["S", 0.3649, 0.286, 0.1289], ["Mo", 0.8649, 0.9524, 0.0682], ["S", 0.5333, 0.6195, 0.0075], ["S", 0.5324, 0.6192, 0.1288], ["Mo", 0.6978, 0.1185, 0.0681], ["S", 0.3659, 0.786, 0.0067], ["S", 0.3652, 0.7852, 0.1287], ["Mo", 0.8643, 0.4512, 0.0674], ["S", 0.5315, 0.1187, 0.007], ["S", 0.5308, 0.1183, 0.1292], ["Mo", 0.0318, 0.7862, 0.068], ["S", 0.6975, 0.4517, 0.0066], ["S", 0.6989, 0.4529, 0.1284], ["Mo", 0.0308, 0.2848, 0.0677], ["S", 0.6986, 0.9526, 0.007], ["S", 0.6979, 0.9518, 0.1293], ["O", 0.0843, 0.8991, 0.8394], ["O", 0.1646, 0.7782, 0.9019], ["O", 0.1481, 0.489, 0.5406], ["Ta", 0.9992, 0.2891, 0.5179], ["O", 0.7514, 0.5766, 0.469], ["Ta", 0.4185, 0.5007, 0.8189], ["O", 0.8629, 0.1237, 0.7175], ["O", 0.8822, 0.2772, 0.3335], ["O", 0.2253, 0.3847, 0.8102], ["O", 0.5213, 0.5374, 0.4387], ["Ta", 0.9058, 0.4516, 0.3275], ["O", 0.6233, 0.3432, 0.4271], ["O", 0.1931, 0.7733, 0.4416], ["O", 0.3273, 0.7299, 0.8383], ["O", 0.1793, 0.5885, 0.2312], ["O", 0.2835, 0.9916, 0.5153], ["Ta", 0.317, 0.6207, 0.5817], ["Ta", 0.4519, 0.387, 0.6025], ["Ta", 0.6226, 0.6374, 0.5044], ["O", 0.7232, 0.0056, 0.6129], ["O", 0.3421, 0.5938, 0.3407], ["O", 0.3183, 0.2144, 0.5802], ["O", 0.0465, 0.1396, 0.2836], ["Hf", 0.9012, 0.831, 0.5979], ["O", 0.5824, 0.8298, 0.7019], ["O", 0.2895, 0.7409, 0.5244], ["Hf", 0.1802, 0.1034, 0.5194], ["Ta", 0.3517, 0.0127, 0.7322], ["Ta", 0.4232, 0.2315, 0.404], ["O", 0.5464, 0.9841, 0.5124], ["O", 0.7414, 0.2897, 0.5212], ["Ta", 0.812, 0.4405, 0.4702], ["O", 0.7926, 0.7823, 0.5312], ["O", 0.0771, 0.4198, 0.7349], ["Ta", 0.1896, 0.0976, 0.2928], ["O", 0.1343, 0.9294, 0.2692], ["Hf", 0.1799, 0.788, 0.8146], ["O", 0.6456, 0.3043, 0.2339], ["O", 0.2757, 0.765, 0.7424], ["O", 0.8974, 0.9255, 0.6672], ["O", 0.8479, 0.8549, 0.7612], ["O", 0.8799, 0.5051, 0.3999], ["O", 0.6811, 0.6032, 0.7295], ["O", 0.5145, 0.6812, 0.7896], ["O", 0.4679, 0.6469, 0.529], ["Hf", 0.1403, 0.7375, 0.6703], ["Ta", 0.7193, 0.7694, 0.6998], ["Hf", 0.6885, 0.5485, 0.3895], ["Ta", 0.5445, 0.3468, 0.2828], ["O", 0.1426, 0.2615, 0.5043], ["O", 0.5769, 0.4743, 0.5479], ["O", 0.7101, 0.6997, 0.6325], ["O", 0.664, 0.7967, 0.4489], ["O", 0.1456, 0.147, 0.7536], ["O", 0.4065, 0.1958, 0.7312], ["Ta", 0.6991, 0.1115, 0.5515], ["O", 0.0244, 0.9764, 0.47], ["O", 0.2525, 0.1173, 0.3632], ["O", 0.3856, 0.4427, 0.7299], ["Hf", 0.5763, 0.396, 0.736], ["O", 0.4272, 0.5444, 0.8908], ["O", 0.875, 0.2894, 0.8095], ["Ta", 0.3633, 0.9108, 0.4777], ["Ta", 0.8288, 0.1131, 0.7895], ["Ta", 0.5391, 0.9614, 0.65], ["O", 0.6036, 0.6738, 0.3497], ["O", 0.7398, 0.3726, 0.7476], ["O", 0.4579, 0.7277, 0.2549], ["Ta", 0.6054, 0.7043, 0.2782], ["Hf", 0.8472, 0.0795, 0.301], ["Ta", 0.8612, 0.8974, 0.4282], ["O", 0.6408, 0.9954, 0.332], ["O", 0.5815, 0.5286, 0.2548], ["O", 0.3654, 0.4961, 0.6152], ["O", 0.1948, 0.6176, 0.6339], ["O", 0.4373, 0.0629, 0.4226], ["Hf", 0.453, 0.6638, 0.408], ["O", 0.7687, 0.8697, 0.2704], ["O", 0.4554, 0.8523, 0.412], ["O", 0.9524, 0.0718, 0.8261], ["O", 0.039, 0.7784, 0.6162], ["O", 0.1331, 0.2645, 0.6641], ["O", 0.8368, 0.1079, 0.5029], ["O", 0.9053, 0.4682, 0.2518], ["O", 0.0115, 0.5954, 0.8123], ["O", 0.966, 0.5844, 0.5074], ["Hf", 0.4758, 0.8353, 0.7755], ["O", 0.733, 0.4665, 0.322], ["O", 0.4863, 0.3901, 0.3533], ["O", 0.3329, 0.2255, 0.4635], ["O", 0.344, 0.8671, 0.3112], ["O", 0.5215, 0.4126, 0.8118], ["O", 0.5531, 0.3777, 0.6568], ["Ta", 0.14, 0.6032, 0.4774], ["O", 0.5357, 0.02, 0.7224], ["O", 0.9199, 0.2516, 0.5878], ["O", 0.7869, 0.1311, 0.2372], ["O", 0.5147, 0.1737, 0.3315], ["O", 0.6498, 0.9817, 0.8112], ["Ta", 0.0266, 0.9731, 0.7861], ["O", 0.0189, 0.0414, 0.5807], ["O", 0.3747, 0.9738, 0.8026], ["Ta", 0.1928, 0.3337, 0.7334], ["O", 0.1416, 0.898, 0.7416], ["O", 0.8548, 0.7523, 0.39], ["O", 0.9776, 0.3922, 0.4611], ["O", 0.4506, 0.8027, 0.6088], ["O", 0.5796, 0.1186, 0.6083], ["O", 0.2627, 0.5629, 0.4396], ["O", 0.336, 0.9328, 0.6606], ["O", 0.8801, 0.0216, 0.3779], ["O", 0.36, 0.2326, 0.2574], ["Ta", 0.4874, 0.9944, 0.3554], ["Ta", 0.2777, 0.6758, 0.2947], ["O", 0.098, 0.5912, 0.3281], ["Ta", 0.9362, 0.4598, 0.7602], ["O", 0.9747, 0.5918, 0.7069], ["Hf", 0.9453, 0.1224, 0.6411], ["H", 0.7506, 0.3655, 0.2323], ["H", 0.2298, 0.5964, 0.1994], ["H", 0.9951, 0.5007, 0.2339], ["H", 0.7186, 0.1598, 0.2306], ["H", 0.1093, 0.821, 0.9116], ["H", 0.4929, 0.566, 0.9195], ["H", 0.3554, 0.7221, 0.8731], ["H", 0.1284, 0.6927, 0.9222]]}, "definitions": "The barrier for holes is the channel's valence edge less the insulator's, and that for electrons is the insulator's conduction edge less the channel's. By our own rule, the glass's valence edge passes over one filled level for every 20 anions, which in oxides usually puts it 0.2 to 0.7 eV under the highest, and with nitrogen can put it further. Its conduction edge passes over up to as many empty levels that are spread over fewer than ten atoms.", "run_times": ["r²SCAN and HSE06 on the channel in our DFT code, 2 runs (3 to 12 atoms): 8 to 30 s each on 16 vCPUs (AMD EPYC, Intel Xeon).", "melt, quench and vibrations of the glass with PET-MAD, 6 runs (97 atoms): 1,628 to 2,008 s each on 4 vCPUs (AMD EPYC).", "r²SCAN relaxation of the glass in our DFT code, 6 runs (97 atoms): 129 to 604 s each on 16 vCPUs (AMD EPYC, Intel Xeon).", "levels of the glass in our DFT code, once with HSE06 and twice with dielectric-dependent PBE0, 6 runs (97 atoms): 219 to 440 s each on 16 vCPUs (AMD EPYC, Intel Xeon).", "melt and quench of the film with PET-MAD, 16 runs (126 atoms): 765 to 1,824 s each on 4 vCPUs (AMD EPYC, Intel Xeon).", "relaxation of the sheet on the film with PET-MAD and D3, 16 runs (162 atoms): 427 to 564 s each on 4 vCPUs (AMD EPYC).", "r²SCAN+rVV10 relaxation of the stack in our DFT code, 16 runs (162 atoms): 81 to 314 s each on 16 vCPUs (AMD EPYC, Intel Xeon)."]}